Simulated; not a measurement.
{"formula": "RbKFe4S6", "space_group": "Amm2", "property": "electric field gradients and quadrupole couplings", "method": {"name": "r²SCAN", "program": "dft", "known_error": "In our tests on 74 crystals, none a known magnet or with a U, 83 quadrupole couplings lay typically 10% from the measured ones, but small ones can be far off, and in four salts with nearly degenerate d orbitals Fe's Mössbauer splittings were mostly 1.6 to 3 times too large."}, "notes": ["The gradients are for atoms at rest. Vzz is the tensor's principal value of largest size. A coupling is the size of eQVzz/h, for the isotope's tabulated quadrupole moment Q (Stone, IAEA, INDC(NDS)-0833, 2021). A site's number counts its element's sites in the structure's order.", "The gradients are those of the magnetic state, whose order, uneven filling of the orbitals or slight distortion can give a site a gradient or an asymmetry that the structure's symmetry forbids. Where it makes a site's atoms differ, the largest is given. An NQR line leaves out the hyperfine field of that order, which would split it.", "The remaining notes are on the crystal's structure and ground state.", "r²SCAN can choose the wrong magnetic order, or give one to a crystal that really has none."], "caution": "The crystal's structure or ground state is in some doubt; see the notes after the results.", "structure": {"cell": {"a": 5.479, "b": 9.154, "c": 11.313}, "sites": [["Rb", "2a", 0, 0, 0], ["K", "2b", 0.5, 0, 0.3416], ["Fe", "8f", 0.2499, 0.1459, 0.6697], ["S", "2a", 0, 0, 0.5551], ["S", "2b", 0.5, 0, 0.7846], ["S", "4d", 0, 0.2211, 0.2787], ["S", "4e", 0.5, 0.2269, 0.0567]], "relaxed_in": "r²SCAN", "starting_structure": "a calculated one from the Materials Project"}, "values": {"sites": {"Rb": {"Vzz_1e21_V_per_m2": 0.89, "asymmetry": 0.13, "isotope": "87Rb", "quadrupole_coupling_size_MHz": 2.86, "highest_NQR_line_MHz": 1.43}, "K": {"Vzz_1e21_V_per_m2": 0.4, "asymmetry": 0.07, "Vzz_axis": "along c", "isotope": "39K", "quadrupole_coupling_size_MHz": 0.582, "highest_NQR_line_MHz": 0.291}, "Fe": {"Vzz_1e21_V_per_m2": 3.03, "asymmetry": 0.43}, "S1": {"Vzz_1e21_V_per_m2": -2.66, "asymmetry": 0.42, "isotope": "33S", "quadrupole_coupling_size_MHz": 4.47, "highest_NQR_line_MHz": 2.3}, "S2": {"Vzz_1e21_V_per_m2": -2.69, "asymmetry": 0.41, "isotope": "33S", "quadrupole_coupling_size_MHz": 4.51, "highest_NQR_line_MHz": 2.31}, "S3": {"Vzz_1e21_V_per_m2": -3.89, "asymmetry": 0.1, "isotope": "33S", "quadrupole_coupling_size_MHz": 6.52, "highest_NQR_line_MHz": 3.27}, "S4": {"Vzz_1e21_V_per_m2": -3.68, "asymmetry": 0.15, "isotope": "33S", "quadrupole_coupling_size_MHz": 6.17, "highest_NQR_line_MHz": 3.1}}}, "ground_state": {"method": "r²SCAN", "program": "dft", "energy_above_hull_meV_per_atom": 1, "magnetic_order": "antiferromagnetic"}, "notes_on_the_results": {"notes": ["The remaining notes are on the crystal's structure and ground state.", "Without a U, the gap in r²SCAN of a compound with moments on an open d shell can be several times too narrow."]}, "run_times": {"this_property": ["r²SCAN single point with electric field gradients (24 atoms, 64 k-points, spin-polarised): 16 s on 16 vCPUs (AMD EPYC)."]}}